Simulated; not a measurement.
{"formula": "AgTe4Se7", "space_group": "Cm", "property": "plasma frequency and Fermi velocity", "method": {"name": "r²SCAN+rVV10", "program": "The DFT code and BoltzTraP2 26.3.1", "known_error": "In our tests on 28 metals, its plasma frequencies missed the measured ones by 13% in the median and were mostly too high, most of all in the magnets Fe and FeSn, at 1.7 and 2.6 times the measured."}, "notes": ["BoltzTraP2 interpolated the bands from 482 irreducible k-points. The sums over the Fermi surface are at 300 K, without spin–orbit coupling. The plasma frequency is Drude's, unscreened. All electrons are taken to have one mean free path λ, which isn't calculated. Correlations that make electrons heavier are left out."], "caution": "The crystal's structure or ground state is in some doubt; see the notes after the results.", "structure": {"cell": {"a": 13.486, "b": 3.985, "c": 12.864, "beta": 108.67}, "sites": [["Ag", "2a", 0, 0, 0], ["Te", "2a", 0.1009, 0, 0.4238], ["Te", "2a", 0.2379, 0, 0.8666], ["Te", "2a", 0.4138, 0, 0.5808], ["Te", "2a", 0.7664, 0, 0.1587], ["Se", "2a", 0.0707, 0, 0.6239], ["Se", "2a", 0.1405, 0, 0.1966], ["Se", "2a", 0.3751, 0, 0.0748], ["Se", "2a", 0.4633, 0, 0.3277], ["Se", "2a", 0.6219, 0, 0.9407], ["Se", "2a", 0.772, 0, 0.478], ["Se", "2a", 0.8518, 0, 0.8106]], "relaxed_in": "r²SCAN+rVV10", "starting_structure": "a calculated one from the Alexandria database"}, "values": {"plasma_frequency_eV": 1.55, "rms_fermi_velocity_1e5_m_per_s": 2.73, "resistivity_times_mean_free_path_1e-16_ohm_m2": 61.7, "lowest_plasma_frequency_eV": 1.06, "highest_plasma_frequency_eV": 1.93, "resistivity_times_mean_free_path_along_best_axis_1e-16_ohm_m2": 42.0, "resistivity_times_mean_free_path_along_worst_axis_1e-16_ohm_m2": 120}, "ground_state": {"method": "r²SCAN+rVV10", "program": "dft", "energy_above_hull_meV_per_atom": 93, "magnetic_order": "none"}, "notes_on_the_results": {"notes": ["The plasma frequency is 1.93 eV along b, 1.53 at 9° from [101] and 1.06 at 12° from [10−1], with a root mean square of 1.55. On their own k-mesh, these sums have 0.34 states per eV and atom at the Fermi level.", "The resistivity times λ is 42.0 × 10⁻¹⁶ Ω m² along b, 60.8 at 13° from [101] and 120 at 15° from [10−1], with a harmonic mean of 61.7.", "The remaining notes are on the crystal's structure and ground state.", "Started from a learned potential's guess instead, DFT relaxes the crystal into another form, with space group Cm and 27.90 Å³ per atom, which is 8 meV per atom lower, and which the energy above the hull doesn't count."]}, "run_times": {"this_property": ["r²SCAN+rVV10 single point with band energies, 5 runs (12 atoms, 144 k-points): from 12 s (bands at 64 k-points) to 2.0 min (bands at 482 k-points) on 16 vCPUs, summing to 4.0 min.", "BoltzTraP2, band interpolation and Boltzmann transport, 3 runs (12 atoms, 4 bands): from 2 s (64 irreducible k-points) to 3 s (482 irreducible k-points) on 4 vCPUs (AMD EPYC), summing to 7 s.", "Together these used 64 vCPU-minutes."]}}